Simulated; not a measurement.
{"step": "CN* → C* + N*", "face": "TaSi₂(10-12)", "about": "Part of a network of reactions for the thermal atomic layer deposition of TaSi2 on itself. The slab was cut from the crystal at rev-vdW-DF2's lattice (a = 4.800, c = 6.586 Å), and is 7.6 Å thick, with its lowest 52% of atoms held and Si outermost. In rev-vdW-DF2 it had the lowest surface energy of 24 endings of 6 low-index faces that aren't polar, each in its smallest cell, at chemical potentials midway between those of the film's equilibria with its two neighbouring solids. In rev-vdW-DF2's tests of this slab with Cl, CO and an adatom, a finer k-mesh than the energies' moved an energy of adsorption by up to 0.009 eV (0.6%), a wider cell (where the site was the same) by 0.01 eV (0.7%), and more held layers by 0.06 eV (3.8%), where the percentages are of those energies' mean size.", "method": "Plane-wave PAW DFT in our DFT code. rev-vdW-DF2 made the structures and vibrations, from starts that learned potentials proposed, and r²SCAN+rVV10, optB88-vdW and RPBE are single points on those structures. optB88-vdW is close kin to rev-vdW-DF2, so their agreement shows little, and RPBE has no dispersion, so it binds large fragments too weakly. A star marks what is adsorbed. Each fragment is alone in its cell on a clean face, where a film that grows is crowded and rough. Energies are electronic, with no zero-point energy unless they say so. The slab is Ta27Si60, with its lowest 45 atoms held, in a cell of 1.53 nm² by 20 Å, with a dipole correction. Its k-mesh is 2×2 shifted for structures and 3×3 shifted for energies, which are extrapolated from a Gaussian smearing of 0.2 eV. Each energy had a search for lower electronic states. rev-vdW-DF2's also tested for a magnet, and the other methods have spin only where it found one. Wavenumbers are with the slab held still, so by the reduced mass the stretch of a bond to one of its atoms is too low, by up to about half where that atom is much the lighter. Reactants and products are each at their lowest found, and apart, from runs that aren't among those timed here. Atoms count as bonded within 1.22 times the sum of their covalent radii plus 0.1 Å, and hollows of different stacking aren't told apart.", "search": "The learned potential PET-MAD began 18 scans and 40 guesses with the bonds half made, and refined the lowest, which it also tried at 24 other places. Another learned potential climbed from 32 copies of the lowest tops. DFT tried 3 of the lowest paths, and a lower one may exist. Moves between sites and conformers are taken to be faster than the step. One calculator jumped between all these structures, which is the likely cause of any warning on its trajectory's energy.", "known_errors": ["Against 15 barriers of small molecules on Ru, Rh, Ir and NiAl, derived from measurements (three are those of functionals that match molecular beams, one of them RPBE), the mean absolute error was 0.41 eV (46% of the mean size) in rev-vdW-DF2, 0.50 (55%) in r²SCAN+rVV10, 0.35 (39%) in optB88-vdW and 0.16 (18%) in RPBE. On average rev-vdW-DF2 put the 7 from the gas 0.56 eV (77%) too low, the 5 splittings on the surface 0.29 eV (31%) too low and the 3 recombinations 0.28 eV (22%) too high. In rev-vdW-DF2, 29 differences between them of over 0.2 eV (0.87 on average) were 58% off, and 86% had the right sign. So rev-vdW-DF2 missed our pass mark (0.2 eV and 25%, with differences under 50% off and 85% right in sign). RPBE met it. Trends between faces are barely tested. No measured case had a halogen, a precursor or a large ligand, or was on Mo or a silicide.", "A random 162 steps were searched again on PET-MAD alone, about three times as hard and from another seed. In rev-vdW-DF2 its top was over 0.1 eV lower (about 14% of a typical barrier) in 24, and that much higher in 11. Only 10 of the lower ones were converged saddles that lead to the products, and those were at most 0.5 eV lower.", "As a test of the program alone, VASP made r²SCAN+rVV10 single points on the same structures for 1099 steps of smaller fragments without spin. Its barriers differed from our DFT code's by a mean 0.004 eV (0.6% of their mean size), and by at most 0.03."], "outcome": "The top is a saddle that was converged on DFT's forces, with a negative curvature along its mode. DFT relaxations from its two sides gave the structures before and after it. Those could stop at 0.05 eV/Å, so either may be a shelf and no true minimum.", "top_above_the_reactants_eV": {"rev-vdW-DF2": 0.87, "r²SCAN+rVV10": 1.02, "optB88-vdW": 0.89, "RPBE": 0.92, "range": "0.15 eV, 16% of their mean size (0.15 eV without RPBE)"}, "reaction_energy_eV": {"rev-vdW-DF2": -0.56, "r²SCAN+rVV10": -0.53, "optB88-vdW": -0.63, "RPBE": -0.41, "range": "0.22 eV, 41% of their mean size (0.10 eV without RPBE)", "signs": "agree"}, "rates": {"about": "By transition-state theory, at kT/h over the highest in free energy of the top and the two sides, with no tunnelling, diffusion or count of equivalent paths. Where two fragments meet, a constant is per site, and is to be multiplied by both coverages. The adsorbate's atoms vibrate harmonically on a rigid slab, with imaginary modes and those under 50 cm⁻¹ raised to that, which understates the entropy of what is loosely bound.", "°C": [200, 300, 400], "forward": {"rev-vdW-DF2_zero_point_change_to_the_top_eV": -0.05, "rev-vdW-DF2_prefactor_over_the_top_at_300_°C_per_s": "4.0e+12", "log10_rate_constant_per_s": {"rev-vdW-DF2": [3.9, 5.4, 6.5], "r²SCAN+rVV10": [2.3, 4.1, 5.4], "optB88-vdW": [3.6, 5.2, 6.3], "RPBE": [3.4, 5.0, 6.2], "range": [1.6, 1.3, 1.1], "range_without_RPBE": [1.6, 1.3, 1.1]}}, "backward": {"rev-vdW-DF2_zero_point_change_to_the_top_eV": -0.03, "rev-vdW-DF2_prefactor_over_the_top_at_300_°C_per_s": "7.4e+12", "log10_rate_constant_per_s": {"rev-vdW-DF2": [-2.1, 0.6, 2.4], "r²SCAN+rVV10": [-3.3, -0.4, 1.6], "optB88-vdW": [-3.1, -0.3, 1.7], "RPBE": [-0.9, 1.5, 3.3], "range": [2.4, 1.9, 1.7], "range_without_RPBE": [1.2, 1.0, 0.8]}}}, "in_rev-vdW-DF2": {"apart": {"CN*": "C to 2 Ta; N to 1 Si and 1 Ta", "C*": "C to 1 Si and 2 Ta", "N*": "N to 1 Si and 2 Ta"}, "along_the_path": {"before": {"eV_against_the_top_on_the_structures_mesh": -0.32, "parting_C1–N2_Å": 1.43, "bonded": "C to 1 Si and 2 Ta; N to 2 Si and 1 Ta"}, "top": {"eV_against_the_top_on_the_structures_mesh": 0.0, "parting_C1–N2_Å": 1.88, "bonded": "C to 1 Si and 2 Ta; N to 2 Si and 1 Ta"}, "after": {"eV_against_the_top_on_the_structures_mesh": -1.1, "parting_C1–N2_Å": 3.11, "bonded": "C to 1 Si and 2 Ta; N to 2 Si and 1 Ta"}}, "at_the_top": {"bonds_to_the_slab_Å": {"C1–Si(s)": [1.87], "C1–Ta(s)": [2.13, 2.17], "N2–Si(s)": [1.82, 1.87], "N2–Ta(s)": [2.21]}, "bader_charge_e": -2.98, "bader_charges_e": {"C1": -1.3, "N2": -1.68}, "work_function_eV": {"clean": 4.94, "with_it": 4.93}, "d_band_centre_of_the_bonded_atoms_when_clean_eV": 0.58, "largest_move_of_a_slab_atom_Å": 0.32, "wavenumbers_cm-1": "416i 422 469 479 536 612", "structure_Å": "C1 0.00 0.00 0.01; N2 -0.92 1.63 0.21; Ta(s) -1.23 0.56 -1.69; Ta(s) 1.74 -0.51 -1.12; Si(s) -0.68 -1.73 -0.20; Si(s) -0.25 3.10 -0.62; Si(s) -2.78 1.77 0.13"}}, "notes_on_the_results": {"doubts": ["CN* moves an atom of the slab by 1.36 Å, so it doesn't simply lie on the face as that was cut.", "C* moves an atom of the slab by 0.83 Å, so it doesn't simply lie on the face as that was cut.", "N* moves an atom of the slab by 0.77 Å, so it doesn't simply lie on the face as that was cut."]}, "run_times": ["a search for a fragment's poses with the learned potential PET-MAD (89 atoms): 107 s on 16 vCPUs (Intel Xeon).", "a search for a step's saddles with the learned potential PET-MAD (89 atoms): 1,143 s on 16 vCPUs (Intel Xeon).", "rev-vdW-DF2 search for a saddle and its ends in our DFT code, with the learned potential PET-MAD choosing the steps, 2 runs (89 atoms): 599 to 978 s each on 16 vCPUs (Intel Xeon).", "rev-vdW-DF2 relaxation of a slab in our DFT code (87 atoms): 36 s on 16 vCPUs (AMD EPYC).", "rev-vdW-DF2 single point on a slab in our DFT code, with a search for lower electronic states, 3 runs (87 to 89 atoms): 28 to 739 s each on 16 vCPUs (AMD EPYC, Intel Xeon).", "r²SCAN+rVV10 single point on a slab in our DFT code, with a search for lower electronic states, 2 runs (87 to 89 atoms): 139 to 180 s each on 16 vCPUs (AMD EPYC).", "optB88-vdW single point on a slab in our DFT code, with a search for lower electronic states, 2 runs (87 to 89 atoms): 75 to 92 s each on 16 vCPUs (AMD EPYC).", "RPBE single point on a slab in our DFT code, with a search for lower electronic states, 2 runs (87 to 89 atoms): 30 to 39 s each on 16 vCPUs (AMD EPYC).", "searches for saddles and their ends with a learned potential, and not DFT (89 atoms): 18 s on one shared H100.", "rev-vdW-DF2 force constants of an adsorbate by finite differences in our DFT code (89 atoms): 174 s on 16 vCPUs (AMD EPYC)."]}